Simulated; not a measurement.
{"series": "Capture at the levels of As_Si–Si_i in silicon", "what_changes": "the charge", "about": "These values are gathered from the members' own records, and the series may have further members that aren't given here. A pair of members is compared in the methods that have both. The methods disagree on it if two put it in opposite orders, each by more than any stated margin, and it's otherwise too close to tell if one is within that margin. Signs are counted likewise. A percentage is null where the mean size is within the margin. Agreement between methods doesn't show that they're right.", "quantities": [{"quantity": "the level above the valence band, in eV", "methods_and_checks": ["DFT, in supercells of 120 to 224 sites, with the screened hybrid HSE06, r²SCAN with 1/ε∞ of exact exchange (DD-r²SCAN), the middle-range hybrid HISS and plain r²SCAN. Each has its own band edges and its own curves, along the line between the two charges' minima. A small v is a vacancy. HSE06's levels passed their lab check, missing 55 measured ones, mostly in Si, Ge and GaN, by 0.13 eV on average (10% of the gap), while HISS's and r²SCAN's failed it. HSE06's differences within a host missed by 0.14 eV, nearly their own mean size, its only three in oxides were about 0.4 eV too shallow, and no gate oxide or silicon nitride was checked."], "members": [{"member": "(+3/+2)", "note": "+2 is never the stable charge. Its own record has further notes. It's outside the gap in r²SCAN.", "HSE06": 0.25, "DD-r²SCAN": 0.16, "HISS": 0.38, "r²SCAN": -0.02}, {"member": "(+1/0)", "note": "Its own record has further notes. In As_Si–Si_i(+1), As has left its site. In As_Si–Si_i(0), As has left its site.", "HSE06": 0.39, "DD-r²SCAN": 0.29, "HISS": 0.46, "r²SCAN": 0.13}, {"member": "(0/-1)", "note": "Its own record has further notes. In As_Si–Si_i(0), As has left its site. In As_Si–Si_i(-1), As has left its site.", "HSE06": 0.8, "DD-r²SCAN": 0.76, "HISS": 1.03, "r²SCAN": 0.52}], "agreement": {"margin": 0.03, "all methods": {"on_each_member's_sign": {"agree": 2, "disagree": 0}, "on_each_pair's_order": {"agree": 3, "disagree": 0}}, "DD-r²SCAN against HSE06": {"on_each_member's_sign": {"agree": 3, "disagree": 0}, "on_each_pair's_order": {"agree": 3, "disagree": 0}, "mean_difference": -0.0767, "mean_absolute_difference_as_percent_of_the_mean_size": 16.0, "mean_absolute_difference_in_changes_between_members_as_percent_of_their_mean_size": 10.9}, "HISS against HSE06": {"on_each_member's_sign": {"agree": 3, "disagree": 0}, "on_each_pair's_order": {"agree": 3, "disagree": 0}, "mean_difference": 0.143, "mean_absolute_difference_as_percent_of_the_mean_size": 29.9, "mean_absolute_difference_in_changes_between_members_as_percent_of_their_mean_size": 29.1}, "r²SCAN against HSE06": {"on_each_member's_sign": {"agree": 2, "disagree": 0}, "on_each_pair's_order": {"agree": 3, "disagree": 0}, "mean_difference": -0.27, "mean_absolute_difference_as_percent_of_the_mean_size": 56.2, "mean_absolute_difference_in_changes_between_members_as_percent_of_their_mean_size": 3.6}}}, {"quantity": "the mean of the two charges' relaxation energies, in eV", "methods_and_checks": ["DFT, in supercells of 120 to 224 sites, with the screened hybrid HSE06, r²SCAN with 1/ε∞ of exact exchange (DD-r²SCAN), the middle-range hybrid HISS and plain r²SCAN. Each has its own band edges and its own curves, along the line between the two charges' minima. A small v is a vacancy. These missed their lab check: 20 in HSE06, mostly in GaN, were too large by 0.17 eV on average (53% of their mean), as an offset and not a factor, though changes within a host were good to 28%."], "members": [{"member": "(+3/+2)", "note": "+2 is never the stable charge. Its own record has further notes.", "HSE06": 0.28, "DD-r²SCAN": 0.31, "HISS": 0.34, "r²SCAN": 0.27}, {"member": "(+1/0)", "note": "Its own record has further notes. In As_Si–Si_i(+1), As has left its site. In As_Si–Si_i(0), As has left its site.", "HSE06": 0.3, "DD-r²SCAN": 0.3, "HISS": 0.37, "r²SCAN": 0.26}, {"member": "(0/-1)", "note": "Its own record has further notes. In As_Si–Si_i(0), As has left its site. In As_Si–Si_i(-1), As has left its site.", "HSE06": 0.13, "DD-r²SCAN": 0.12, "HISS": 0.14, "r²SCAN": 0.1}], "agreement": {"margin": 0.03, "all methods": {"on_each_member's_sign": {"agree": 3, "disagree": 0}, "on_each_pair's_order": {"agree": 2, "disagree": 0}}, "DD-r²SCAN against HSE06": {"on_each_member's_sign": {"agree": 3, "disagree": 0}, "on_each_pair's_order": {"agree": 2, "disagree": 0}, "mean_difference": 0.00667, "mean_absolute_difference_as_percent_of_the_mean_size": 5.6, "mean_absolute_difference_in_changes_between_members_as_percent_of_their_mean_size": 23.5}, "HISS against HSE06": {"on_each_member's_sign": {"agree": 3, "disagree": 0}, "on_each_pair's_order": {"agree": 2, "disagree": 0}, "mean_difference": 0.0467, "mean_absolute_difference_as_percent_of_the_mean_size": 19.7, "mean_absolute_difference_in_changes_between_members_as_percent_of_their_mean_size": 35.3}, "r²SCAN against HSE06": {"on_each_member's_sign": {"agree": 3, "disagree": 0}, "on_each_pair's_order": {"agree": 2, "disagree": 0}, "mean_difference": -0.0267, "mean_absolute_difference_as_percent_of_the_mean_size": 11.3, "mean_absolute_difference_in_changes_between_members_as_percent_of_their_mean_size": 17.6}}}, {"quantity": "the classical barrier to capturing a hole, in eV, where the level is in the gap and the curves give one under 2.5", "methods_and_checks": ["DFT, in supercells of 120 to 224 sites, with the screened hybrid HSE06, r²SCAN with 1/ε∞ of exact exchange (DD-r²SCAN), the middle-range hybrid HISS and plain r²SCAN. Each has its own band edges and its own curves, along the line between the two charges' minima. A small v is a vacancy. These missed their lab check: half of 16 in HSE06 were 0.12 to 2.3 eV where the measured activation energy is under 0.09, so a high one doesn't show that the real capture is slow."], "members": [{"member": "(+3/+2)", "note": "+2 is never the stable charge. Its own record has further notes.", "HSE06": 0.01, "DD-r²SCAN": 0.03, "HISS": 0.0}, {"member": "(+1/0)", "note": "Its own record has further notes. In As_Si–Si_i(+1), As has left its site. In As_Si–Si_i(0), As has left its site.", "HSE06": 0.05, "DD-r²SCAN": 0.0, "r²SCAN": 0.04}, {"member": "(0/-1)", "note": "Its own record has further notes. In As_Si–Si_i(0), As has left its site. In As_Si–Si_i(-1), As has left its site. HSE06's is not found, as the level stops moving."}]}]}